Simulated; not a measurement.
{"subject": "a clean grain boundary", "material": "W (bcc)", "boundary": "Σ5 (310)[001] symmetric tilt boundary", "method": "Plane-wave PAW DFT in our DFT code, at 0 K, without vibrations or spin–orbit coupling. The cell is a periodic bicrystal of 26 atoms, with two equivalent boundaries about 13 Å apart. r²SCAN relaxed its atoms (to 0.01 eV/Å, from a shaken start in place of the program's test for saddles) and its third vector, with the other two held at r²SCAN's bulk lattice. The boundary's energy is the bicrystal's excess over the perfect crystal, on the same k-points in the plane. The work of separation is the energy to part one boundary into two faces in the same repeat, so it has no plastic work and no larger reconstruction. The faces are as the cut leaves them, and may keep part of the boundary. r²SCAN relaxed the faces on a coarser mesh, and their energy is on the bicrystal's. The values in PBEsol and RPBE are single points on r²SCAN's structures, scaled evenly to each method's own bulk volume. The bicrystal's mesh has 210 k-points, a Gaussian smearing of 0.15 eV is extrapolated to none, and the smooth cutoff's middle is 450 eV in r²SCAN, 450 eV in PBEsol and 450 eV in RPBE. The search for lower electronic states was on for these energies.", "search": "Potentials only proposed the structures. 2,115 trials, many with annealing, varied the grains' slide and the boundary's number of atoms, in repeats of up to 6 coincidence cells. Most ran on the learned potential NEP89, and the learned potential PET-MAD ranked the best. The first two searches, which were independent, ended on the same energy. No other form came close on the potential, and r²SCAN relaxed this one. The cut is the weakest that the potential found among 10 flat and wavy ones.", "lab_check": "This sort missed its lab check, of clean boundaries in metals. The median of three of our higher-energy boundaries stood for a polycrystal. The energies were measured hot, and ours are at 0 K. Works of separation are unchecked.", "our_tests": "These are of samples from all our crystals. Of 62 boundaries searched again, about three times as long and from other seeds, 4 fell by 3 to 5% in energy and no other by over 1%. In 30, grains 1.7 times as thick changed the energy by 1.3% on average (at most 6.5%), and the excess volume by 0.03 Å (10% of its mean). Relaxing 13 again, with no symmetry and the program's own tolerances and test for saddles, left 12 within 0.5%, while one grain of the other transformed. On six, VASP's r²SCAN was within 3% of our DFT code's in the work of separation, and in the energy within 4%, or 0.003 J/m² for a twin of 0.02.", "geometry": {"relation": "The upper grain is the lower one turned by 180° about the boundary's normal.", "disorientation_deg": 36.9, "lower_grain's_directions": {"x": "[001]", "y": "[1-30]"}, "r²SCAN_lattice_constants_A": [3.169, 3.169, 3.169], "in_series": ["symmetric tilt about [001], at 36.9° (the tilt angle, which is 0° on (100))", "the misorientation of the (310) twin, on other planes through [001], at 0.0° (the plane's inclination to (310))"]}, "boundary_energy_J_m2": {"r²SCAN": 2.387, "PBEsol": 2.286, "RPBE": 2.12}, "work_of_separation_J_m2": {"r²SCAN": 5.77, "PBEsol": 5.93, "RPBE": 5.03}, "agreement": "The methods agree on the sign of the boundary's energy, and span 11% of r²SCAN's value. The methods agree on the sign of the work of separation, and span 16% of r²SCAN's value.", "r²SCAN_form": {"about": "A bond joins atoms within 3.83 Å. An atom is disturbed if its nearest shells, of twelve or more atoms, lie, as a root mean square, over a tenth of the shortest bond from their places in either grain. A hole's radius is the distance from its middle to the nearest nucleus. Counts are for one boundary.", "excess_volume_A3_per_A2": 0.31, "repeat_in_coincidence_cells": 1, "repeat's_area_A2": 15.9, "the_boundary's_plane_is": "no mirror or glide plane", "disturbed_atoms_per_nm2": 31.5, "net_bonds_missing_per_nm2": 12.6, "bonds_cut_in_separation_per_nm2": 50.4, "shortest_distances_A": {"bicrystal": {"W–W": 2.57}, "bulk": {"W–W": 2.74}}, "roomiest_hole's_radius_A": {"bicrystal": 2.23, "bulk": 1.77}}, "r²SCAN_sites": {"about": "The 3 most disturbed of the boundary's unlike sites, and then the bulk's.", "columns": ["element", "height_over_the_boundary_A", "in_each_repeat", "bonds", "shortest_bond_A", "mean_bond_A", "voronoi_volume_A3", "bader_charge_e"], "rows": [["W", 0.0, 1, 14, 2.67, 3.03, 18.0, 0.05], ["W", 1.23, 2, 13, 2.57, 2.96, 16.9, 0.03], ["W", 2.15, 2, 13, 2.67, 2.92, 16.5, -0.06], ["W", "bulk", null, 14, 2.74, 2.93, 15.9, 0.0]]}, "r²SCAN_structure": {"about": "The relaxed bicrystal, in Cartesian Å. One boundary lies at z = 13.34, and the other at about 0.", "cell": [[3.169, 0.0, 0.0], [1.584, 5.011, 0.0], [0.0, 0.0, 26.677]], "atoms": ["W 3.17 4.48 0.00", "W 3.54 1.51 1.23", "W 1.88 3.51 2.15", "W 1.89 0.49 3.16", "W 3.48 2.51 4.18", "W 1.89 4.51 5.16", "W 1.89 1.50 6.16", "W 3.48 3.51 7.18", "W 0.31 0.50 8.17", "W 1.89 2.50 9.16", "W 3.47 4.52 10.17", "W 3.47 1.50 11.19", "W 1.96 3.50 12.11", "W 1.58 0.53 13.34", "W 1.21 3.50 14.57", "W 2.87 1.50 15.49", "W 2.86 4.52 16.50", "W 1.28 2.50 17.52", "W 2.86 0.50 18.50", "W 2.86 3.51 19.50", "W 1.28 1.50 20.51", "W 4.45 4.51 21.51", "W 2.86 2.51 22.50", "W 1.28 0.49 23.51", "W 1.29 3.51 24.53", "W 2.80 1.51 25.45"]}, "run_times": ["search for the boundary's low forms, on the learned potential NEP89 (in LAMMPS) and the learned potential PET-MAD, 2 runs: 461 to 471 s each on 16 vCPUs (AMD EPYC).", "r²SCAN relaxation of the bulk, in our DFT code (1 atoms): 18 s on 16 vCPUs (AMD EPYC).", "r²SCAN relaxation of one form of the boundary, with single points of it and of the perfect crystal, in our DFT code (26 atoms): 97 s on 8 vCPUs (AMD EPYC).", "search for the boundary's lowest vacancy and self-interstitial, on the search's potentials (130 atoms): 70 s on 16 vCPUs (Intel Xeon).", "r²SCAN relaxation of the boundary's supercell, in our DFT code, 2 runs (130 atoms): 53 to 117 s each on 16 vCPUs (AMD EPYC).", "search for the weakest cut, on the learned potential PET-MAD (26 atoms): 20 s on 16 vCPUs (AMD EPYC).", "r²SCAN relaxation and single point of the cleaved cell, in our DFT code (26 atoms): 251 s on 16 vCPUs (AMD EPYC).", "r²SCAN single points of the bicrystal and the perfect crystal, in our DFT code (26 atoms): 264 s on 8 vCPUs (AMD EPYC).", "PBEsol relaxation of the bulk, in our DFT code (1 atoms): 13 s on 16 vCPUs (AMD EPYC).", "PBEsol single points of the bicrystal and the perfect crystal, in our DFT code (26 atoms): 111 s on 8 vCPUs (AMD EPYC).", "PBEsol single point of the cleaved cell, in our DFT code (26 atoms): 120 s on 16 vCPUs (AMD EPYC).", "RPBE relaxation of the bulk, in our DFT code (1 atoms): 14 s on 16 vCPUs (AMD EPYC).", "RPBE single points of the bicrystal and the perfect crystal, in our DFT code (26 atoms): 124 s on 8 vCPUs (AMD EPYC).", "RPBE single point of the cleaved cell, in our DFT code (26 atoms): 122 s on 16 vCPUs (AMD EPYC)."]}